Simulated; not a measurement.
{"step": "Si2H6* → SiH3SiH2* + H*", "covered_by": "F*, 21 in the cell, or 16.9 a nm²", "face": "tetragonal MoSi₂(112)", "about": "Part of a network of reactions for the thermal atomic layer deposition of MoSi2 on itself. The slab was cut from the crystal at rev-vdW-DF2's lattice (a = 3.215, c = 7.867 Å), and is 8.3 Å thick, with its lowest 57% of atoms held and Si outermost. In rev-vdW-DF2 it had the lowest surface energy of 19 endings of 9 low-index faces that aren't polar, each in its smallest cell, at chemical potentials midway between those of the film's equilibria with its two neighbouring solids. In rev-vdW-DF2's tests of this slab with Cl, CO and an adatom, a finer k-mesh than the energies' moved an energy of adsorption by up to 0.02 eV (1.8%), a wider cell (where the site was the same) by 0.03 eV (2.3%), and more held layers by 0.09 eV (7.4%), where the percentages are of those energies' mean size. Its outer atoms shift off their symmetric places, in patterns that lie within 0.02 eV a cell of one another. The film is taken to be this form of the crystal, though it may grow in another, or be amorphous.", "method": "Plane-wave PAW DFT in our DFT code. rev-vdW-DF2 made the structures and vibrations, from starts that learned potentials proposed, and r²SCAN+rVV10, optB88-vdW and RPBE are single points on those structures. optB88-vdW is close kin to rev-vdW-DF2, so their agreement shows little. RPBE has no dispersion, so it binds large fragments too weakly, to the slab and to each other. A star marks what is adsorbed. Energies are electronic, with no zero-point energy unless they say so. PET-MAD ran with D3 dispersion. The slab is Mo24Si60, with its lowest 48 atoms held, in a cell of 1.24 nm² by 27.5 Å, with a dipole correction. Its k-mesh is 2×2 shifted for structures and 3×3 for energies, which are extrapolated from a Gaussian smearing of 0.2 eV. Each energy had a search for lower electronic states. rev-vdW-DF2's also tested for a magnet, and the other methods have spin only where it found one. In a bond or a structure the slab's atoms are marked (s) and the layer's (l), and z is from the slab's highest atom under the layer alone. Atoms count as bonded within 1.22 times the sum of their covalent radii plus 0.1 Å, and hollows of different stacking aren't told apart. Wavenumbers are with the slab held still, so by the reduced mass the stretch of a bond to one of its atoms is too low, by up to about half where that atom is much the lighter. The layer is held still too, so the stretch of a heavy atom's bond to one of its light atoms can be several times too low. The layer's copies are spectators, and whatever the equation names is added to them. Every structure has that same count, which stay whole on the slab but are arranged anew, and its energy is taken against the layer alone, as its own search arranged it, which needn't be the lowest way. What is added can squeeze the spectators into the rest of a small cell, which can cost more than on a wide face at this coverage. Only a metal atom that is added, bare or in a complex, may bond to spectators, and not if one of its ligands is their like. Any other bond to one counts as another species, and so as another step. Whether such a layer would form, or last at a process's temperature, isn't tested here. Each reactant and product is at its lowest found, in a cell of its own with the whole layer. But Si2H6* was sought by landing the free molecule, so a lower form may lie behind a barrier. A path may pass through such a form, and the values still count from the given one.", "the_layer_alone_in_rev-vdW-DF2": {"copies_by_their_bonds": {"F to 1 Si": 11, "F to 2 Si": 6, "F to 1 Mo and 1 Si": 4}, "it_rebuilds_the_face": "It moves atoms of the slab by up to about 1.4 Å."}, "search": "The learned potential PET-MAD began 18 scans and 40 guesses with the bonds half made, tried tops in 112 further arrangements of the spectators, and refined the lowest. DFT tried 2 of its lowest paths, and a lower one may exist. Moves between sites, of the spectators too, are taken to be faster than the step.", "known_errors": ["Against 15 barriers of small molecules on Ru, Rh, Ir and NiAl, derived from measurements (three are those of functionals that match molecular beams, one of them RPBE), the mean absolute error was 0.41 eV (46% of the mean size) in rev-vdW-DF2, 0.50 (55%) in r²SCAN+rVV10, 0.35 (39%) in optB88-vdW and 0.16 (18%) in RPBE. On average rev-vdW-DF2 put the 7 from the gas 0.56 eV (77%) too low, the 5 splittings on the surface 0.29 eV (31%) too low and the 3 recombinations 0.28 eV (22%) too high. In rev-vdW-DF2, 29 differences between them of over 0.2 eV (0.87 on average) were 58% off, and 86% had the right sign. So rev-vdW-DF2 missed our pass mark (0.2 eV and 25%, with differences under 50% off and 85% right in sign). RPBE met it. Trends between faces are barely tested. No measured case had a halogen, a precursor or a large ligand, or was on Mo or a silicide.", "That check is of clean faces. Among spectators only two values were checked, water's binding among O on Ru and CO's barrier to burning among O on Rh (with 0.44 of a layer, against the measured 0.5), and the mean absolute error was 0.18 eV (20% of the mean size) in rev-vdW-DF2, 0.33 (37%) in r²SCAN+rVV10, 0.18 (21%) in optB88-vdW and 0.27 (30%) in RPBE. These are too few for a pass.", "A lower arrangement may exist. A fragment that is no step's reactant has seldom had such a start.", "Of 161 random states and tops on covered faces, a search twice as long from another seed found one lower by over 0.1 eV for 29 (18%), by 1.12 eV at most, and only a higher one for 25. It found one for 1 of the 2 that had none.", "In 14 random cases with no spin in the narrower cells, VASP's r²SCAN+rVV10 gave the saddles' heights over their two ends within 0.008 eV of this program's on average (1.0% of their mean size), and 0.04 eV at worst."], "outcome": "The top is a saddle that was converged on DFT's forces, with a negative curvature along its mode. DFT relaxations from its two sides gave the structures before and after it. Those could stop at 0.05 eV/Å, so either may be a shelf and no true minimum.", "top_above_the_reactants_eV": {"covered": {"rev-vdW-DF2": 1.29, "r²SCAN+rVV10": 1.12, "optB88-vdW": 1.28, "RPBE": 1.9, "range": "0.78 eV, 56% of their mean size (0.17 eV without RPBE)"}, "clean": {"rev-vdW-DF2": 0.42, "r²SCAN+rVV10": 0.43, "optB88-vdW": 0.5, "RPBE": 0.47}}, "top_above_the_free_molecule_eV": {"covered": {"rev-vdW-DF2": 0.99, "r²SCAN+rVV10": 0.79, "optB88-vdW": 0.85, "RPBE": 2.05, "range": "1.26 eV, 108% of their mean size (0.20 eV without RPBE)", "signs": "agree"}, "clean": {"rev-vdW-DF2": 0.03, "r²SCAN+rVV10": 0.05, "optB88-vdW": 0.03, "RPBE": 0.68}}, "top_above_the_products_eV": {"covered": {"rev-vdW-DF2": 0.69, "r²SCAN+rVV10": 0.75, "optB88-vdW": 0.73, "RPBE": 0.68, "range": "0.07 eV, 10% of their mean size (0.06 eV without RPBE)"}, "clean": {"rev-vdW-DF2": 1.57, "r²SCAN+rVV10": 1.76, "optB88-vdW": 1.64, "RPBE": 1.64}}, "reaction_energy_eV": {"covered": {"rev-vdW-DF2": 0.6, "r²SCAN+rVV10": 0.37, "optB88-vdW": 0.55, "RPBE": 1.22, "range": "0.85 eV, 124% of their mean size (0.23 eV without RPBE)", "signs": "agree"}, "clean": {"rev-vdW-DF2": -1.16, "r²SCAN+rVV10": -1.33, "optB88-vdW": -1.14, "RPBE": -1.17}}, "rise_of_the_top_from_the_clean_face_eV": {"rev-vdW-DF2": 0.96, "r²SCAN+rVV10": 0.74, "optB88-vdW": 0.82, "RPBE": 1.38, "range": "0.64 eV, 66% of their mean size (0.22 eV without RPBE)", "signs": "agree"}, "rates": {"about": "By transition-state theory, at kT/h over the highest in free energy of the top and the two sides, with no tunnelling, diffusion or count of equivalent paths. Where two fragments meet, a constant is per site, and is to be multiplied by both coverages. The adsorbate's atoms vibrate harmonically on a rigid slab, with imaginary modes and those under 50 cm⁻¹ raised to that, which understates the entropy of what is loosely bound. They leave out the layer's own vibrations and the entropy of its arrangements.", "°C": [200, 300, 400], "forward": {"rev-vdW-DF2_zero_point_change_to_the_top_eV": -0.04, "rev-vdW-DF2_prefactor_over_the_top_at_300_°C_per_s": "1.8e+11", "log10_rate_constant_per_s": {"rev-vdW-DF2": [-2.1, 0.2, 1.8], "r²SCAN+rVV10": [-0.3, 1.8, 3.2], "optB88-vdW": [-2.0, 0.3, 1.9], "RPBE": [-8.6, -5.1, -2.7], "range": [8.3, 6.9, 5.9], "range_without_RPBE": [1.8, 1.6, 1.4]}}, "backward": {"rev-vdW-DF2_zero_point_change_to_the_top_eV": -0.06, "rev-vdW-DF2_prefactor_over_the_top_at_300_°C_per_s": "1.5e+13", "log10_rate_constant_per_s": {"rev-vdW-DF2": [6.4, 7.7, 8.5], "r²SCAN+rVV10": [5.8, 7.2, 8.1], "optB88-vdW": [6.0, 7.3, 8.2], "RPBE": [6.5, 7.8, 8.6], "range": [0.7, 0.6, 0.5], "range_without_RPBE": [0.6, 0.5, 0.4]}}, "from_the_gas": {"about": "Of an ideal gas that is trapped at every collision, and then either leaves or takes this step, on 15 sites a nm². It assumes a free way to where the path begins, which may be a ready hole in the layer, so the real chance may be orders of magnitude lower.", "collisions_per_site_and_s_at_10_Pa": [10000.0, 9300.0, 8600.0], "log10_chance_per_collision_if_the_way_in_is_free": {"rev-vdW-DF2": [-14.4, -12.5, -11.0], "r²SCAN+rVV10": [-12.4, -10.7, -9.6], "optB88-vdW": [-13.0, -11.3, -10.0], "RPBE": [-25.8, -21.8, -19.0], "range": [13.4, 11.1, 9.4], "range_without_RPBE": [2.0, 1.8, 1.4]}}}, "in_rev-vdW-DF2": {"apart": {"Si2H6*": "it lies clear of the slab", "H*": "H to 1 Mo and 1 Si", "SiH3SiH2*": "Si to 1 Si"}, "along_the_path": {"before": {"eV_against_the_top_on_the_structures_mesh": -0.68, "parting_Si1–H4_Å": 1.59, "bonded": "H to 1 Si"}, "top": {"eV_against_the_top_on_the_structures_mesh": 0.0, "parting_Si1–H4_Å": 1.95, "bonded": "Si to 1 Si; H to 1 Si"}, "after": {"eV_against_the_top_on_the_structures_mesh": -0.71, "parting_Si1–H4_Å": 3.14, "bonded": "Si to 1 Si; H to 2 Si"}}, "at_the_top": {"bonds_to_the_slab_Å": {"Si1–Si(s)": [2.53], "H4–Si(s)": [1.6]}, "own_bonds_Å": {"Si1–H2": 1.49, "Si1–H3": 1.5, "Si1–Si5": 2.35, "Si5–H6": 1.49, "Si5–H7": 1.49, "Si5–H8": 1.5}, "bader_charge_e": -0.03, "bader_charges_e": {"Si1": 1.38, "H2": -0.6, "H3": -0.57, "H4": -0.55, "Si5": 2.19, "H6": -0.62, "H7": -0.62, "H8": -0.64}, "work_function_eV": {"the_layer_alone": 6.63, "with_it": 5.91}, "wavenumbers_cm-1": "746i 62 73 117 131 155 200 369 412 495 500 647 674 747 834 881 911 915 1683 2141 2147 2184 2196 2212", "to_the_nearest_spectators_Å": ["H2–F(l) 2.61", "H3–F(l) 2.64", "H7–F(l) 2.69"], "structure_Å": "Si1 0.00 0.00 1.83; H2 -1.18 -0.90 1.87; H3 1.27 -0.78 1.99; H4 -0.71 1.03 0.33; Si5 -0.06 1.74 3.41; H6 -1.18 2.70 3.18; H7 1.25 2.42 3.45; H8 -0.29 1.00 4.69; Si(s) 0.29 0.28 -0.67; F(l) -2.18 -2.14 -0.20; F(l) 3.53 -0.16 0.79; F(l) 2.96 2.69 1.39"}}, "notes": ["In RPBE the reactant lies above the free molecule at this structure, so barriers and rates from that state mean little there."], "notes_on_the_results": {"doubts": ["Si2H6*, with the layer, moves an atom of the slab by about 1.37 Å, so it doesn't simply lie on the face as that was cut.", "H*, with the layer, moves an atom of the slab by about 1.49 Å, so it doesn't simply lie on the face as that was cut.", "SiH3SiH2*, with the layer, moves an atom of the slab by about 1.47 Å, so it doesn't simply lie on the face as that was cut.", "The top, with the layer, moves an atom of the slab by about 1.54 Å, so it doesn't simply lie on the face as that was cut."]}, "run_times": ["a search for a fragment's layers with the learned potential PET-MAD (113 atoms): 2,383 s on 16 vCPUs (AMD EPYC).", "anneals by molecular dynamics, and relaxations with a learned potential, and not DFT (105 atoms): 128 s on one shared H100.", "relaxations with a learned potential, and not DFT (105 atoms): 2 s on one shared H100.", "rev-vdW-DF2 relaxation of a slab in our DFT code, 5 runs (105 atoms): 60 to 251 s each on 16 vCPUs (AMD EPYC, Intel Xeon).", "rev-vdW-DF2 single point on a slab in our DFT code, with a search for lower electronic states, 4 runs (105 to 113 atoms): 61 to 519 s each on 16 vCPUs (AMD EPYC, Intel Xeon).", "a search for a fragment's poses with the learned potential PET-MAD (92 atoms): 175 s on 16 vCPUs (AMD EPYC).", "a search for a step's saddles with the learned potential PET-MAD, 2 runs (92 to 113 atoms): 1,143 to 4,186 s each on 16 vCPUs (AMD EPYC).", "a search for a fragment's poses among spectators with the learned potential PET-MAD (113 atoms): 1,017 s on 16 vCPUs (AMD EPYC).", "rev-vdW-DF2 search for a saddle and its ends in our DFT code, with the learned potential PET-MAD choosing the steps (113 atoms): 714 s on 16 vCPUs (Intel Xeon).", "r²SCAN+rVV10 single point on a slab in our DFT code, with a search for lower electronic states, 2 runs (105 to 113 atoms): 122 to 158 s each on 16 vCPUs (AMD EPYC).", "optB88-vdW single point on a slab in our DFT code, with a search for lower electronic states, 2 runs (105 to 113 atoms): 55 to 97 s each on 16 vCPUs (AMD EPYC, Intel Xeon).", "RPBE single point on a slab in our DFT code, with a search for lower electronic states, 2 runs (105 to 113 atoms): 37 to 61 s each on 16 vCPUs (AMD EPYC, Intel Xeon).", "rev-vdW-DF2 force constants of an adsorbate by finite differences in our DFT code, 2 runs (113 atoms): 645 to 668 s each on 16 vCPUs (Intel Xeon)."]}